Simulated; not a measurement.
{"formula": "Sr2InRhO5", "space_group": "Cmc2_1", "property": "effective masses", "method": {"name": "r²SCAN without spin–orbit coupling or phonons, as the bare bands' conductivity masses, averaged over each edge's carriers at 300 K", "program": "The DFT code and BoltzTraP2 26.3.1"}, "notes": ["A carrier's mass is the harmonic mean over directions.", "The distance to the next band is the least at one k-point, among the states within 0.1 eV of the edge.", "Values are capped at 50 mₑ. A heavier mass is only rough, and the interpolation's noise can make it far too light.", "Coordinates of k are in the reciprocal axes of the conventional cell.", "The remaining notes are on the crystal's structure and ground state.", "The gap of an oxide of Zn, Cd, In or tetravalent Sn in r²SCAN is often half the real one."], "caution": "Some of these results are doubtful; see the notes after them.", "structure": {"cell": {"a": 3.384, "b": 13.609, "c": 10.876}, "sites": [["Sr", "4a", 0, 0.0995, 0], ["Sr", "4a", 0, 0.1437, 0.3722], ["In", "4a", 0, 0.4598, 0.2123], ["Rh", "4a", 0, 0.2239, 0.6383], ["O", "4a", 0, 0.0739, 0.6096], ["O", "4a", 0, 0.2732, 0.0191], ["O", "4a", 0, 0.2999, 0.253], ["O", "4a", 0, 0.3795, 0.6714], ["O", "4a", 0, 0.5009, 0.3915]], "relaxed_in": "r²SCAN", "starting_structure": "a calculated one from the Alexandria database"}, "values": {"electron_mass_mₑ": 0.73, "electron_masses_by_direction_mₑ": {"along b": 0.43, "along a": 1.1, "along c": 1.1}, "electron_density_of_states_mass_mₑ": 0.81, "effective_density_of_conduction_states_at_300_K_per_cm3": 1.8e+19, "conduction_bottom_at": "Γ", "distance_to_the_next_conduction_band_eV": 0.26, "hole_mass_mₑ": 5.9, "hole_masses_by_direction_mₑ": {"along a": 2.4, "along c": 15, "along b": "over 50"}, "hole_density_of_states_mass_mₑ": 9.3, "effective_density_of_valence_states_at_300_K_per_cm3": 7.2e+20, "valence_top_at": "zone-boundary point k = (0.5, 0.5, 0)", "distance_to_the_next_valence_band_eV": 0.0}, "ground_state": {"method": "r²SCAN", "program": "dft", "energy_above_hull_meV_per_atom": 114, "magnetic_order": "none"}, "notes_on_the_results": {"notes": ["Holes, whose edge lies at the zone-boundary point k = (0.5, 0.5, 0): 2.35 mₑ along a, 15.0 along c and 52 along b, with a harmonic mean of 5.86. Their density-of-states mass, with all bands and valleys, is 9.34 mₑ. At the edge's own wavevector, the next band lies 0.07 eV lower. Among the states within 0.1 eV of the edge, that vertical distance falls to zero.", "The gap of these bands, 1.41 eV, is well under HSE06's with spin–orbit coupling, 2.75, but HSE06 can overstate the gaps of such compounds, so either may be the nearer."], "on_the_method": {"known_error": "We have no test on bands as narrow as its holes', whose masses depend strongly on the functional, and whose real carriers often hop as small polarons."}}, "run_times": {"this_property": ["r²SCAN single point with band energies, 6 runs (18 atoms, 81 k-points): from 14 s (bands at 50 k-points) to 37 s (bands at 320 k-points) on 16 vCPUs (AMD EPYC), summing to 3.0 min.", "BoltzTraP2, band interpolation and Boltzmann transport (18 atoms, 6 bands, 622 irreducible k-points): 26 s on 4 vCPUs (AMD EPYC).", "Together these used 49 vCPU-minutes."]}}